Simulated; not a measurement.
{"formula": "Ba2Pd3AgGe4", "space_group": "P-4m2", "property": "Bader charges", "method": {"name": "r²SCAN, with Bader's analysis of the density", "program": "our DFT code", "known_error": "In our tests on over 100 crystals, our DFT code's and VASP's mean charges of an element differed by 0.01 e in the median, and by about 0.3 e at most, in perchlorates, where our DFT code's match a calculation with all the electrons."}, "notes": ["Sites are numbered by element in the order of the structure's list, and are given only where an element's atoms differ by 0.05 e or more.", "A Bader charge is not an oxidation state: in a salt it's usually smaller, and in an alloy it also counts how the atoms share the space.", "Our own script averages the atoms' charges, and gives any maximum of the density on a bond between two like atoms of a non-metal or metalloid to those atoms.", "Electrons between the atoms, as in an electride, count as an atom's unless the density has a maximum there."], "values": {"mean_charges_e": {"Ba": 1.27, "Pd": -0.64, "Ag": -0.27, "Ge": -0.09}, "charges_of_unlike_sites_e": {"Pd1": -0.54, "Pd2": -0.69, "Ge1": 0.0, "Ge2": -0.01, "Ge3": -0.17}, "mean_basin_volumes_Å3": {"Ba": 24.7, "Pd": 21.8, "Ag": 20.5, "Ge": 20.0}}, "structure": {"cell": {"a": 4.552, "c": 10.386}, "sites": [["Ba", "2g", 0, 0.5, 0.2544], ["Pd", "1a", 0, 0, 0], ["Pd", "2g", 0, 0.5, 0.6194], ["Ag", "1b", 0.5, 0.5, 0], ["Ge", "1c", 0.5, 0.5, 0.5], ["Ge", "1d", 0, 0, 0.5], ["Ge", "2g", 0, 0.5, 0.8739]], "relaxed_in": "r²SCAN", "starting_structure": "a calculated one from the Alexandria database"}, "ground_state": {"method": "r²SCAN", "program": "our DFT code", "energy_above_hull_meV_per_atom": 68, "magnetic_order": "none"}, "run_times": {"this_property": ["Our DFT code, r²SCAN single point with Bader charges (10 atoms, 432 k-points): 47 s on 4 vCPUs (AMD EPYC)."]}}